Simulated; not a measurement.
{"formula": "KMoCl6", "space_group": "Cm", "property": "altermagnetism and spin splitting", "method": {"name": "r²SCAN+U+rVV10 (U = 2.7 eV on Mo)", "program": "dft", "known_error": "Its classing of a given order agreed with a second analysis for all 137 antiferromagnets in our tests, so it is as sure as the calculated order and structure."}, "notes": ["These values belong to the calculated collinear order, which may well not be the real one, and another order would have others.", "In the calculated order, spins are opposed in half of the Mo–Mo pairs at 6.57 Å and in half at 6.72 Å. The real crystal's pattern can be another.", "The remaining notes are on the crystal's structure and ground state.", "r²SCAN+U+rVV10 can choose the wrong magnetic order, or give one to a crystal that really has none.", "With a U, an order of the d orbitals can distort a crystal far more than it really does."], "caution": "The crystal's structure or ground state is in some doubt; see the notes after the results.", "structure": {"cell": {"a": 10.923, "b": 7.31, "c": 7.65, "beta": 132.63}, "sites": [["K", "2a", 0, 0, 0], ["Mo", "2a", 0.2377, 0, 0.7137], ["Cl", "2a", 0.5211, 0, 0.0271], ["Cl", "2a", 0.9553, 0, 0.4022], ["Cl", "4b", 0.2114, 0.2292, 0.9049], ["Cl", "4b", 0.2658, 0.2283, 0.524]], "relaxed_in": "r²SCAN+U+rVV10 (U = 2.7 eV on Mo)", "starting_structure": "a calculated one, made by putting other elements into a structure from the Materials Project or the Crystallography Open Database and relaxing it with the learned potential PET-OMat"}, "values": {"is_altermagnet": false, "largest_spin_moment_within_a_sphere_μB": 0.76}, "ground_state": {"method": "r²SCAN+U+rVV10", "program": "dft", "energy_above_hull_meV_per_atom": 30, "magnetic_order": "antiferromagnetic"}, "notes_on_the_results": {"notes": ["It isn't an altermagnet, since a translation takes one spin's atoms to the other's, which makes the two spins' bands the same at every k-point. None of the orders that were searched is one.", "The remaining notes are on the crystal's structure and ground state.", "The crystal's relaxation began in space group F-43m with 8 atoms in the primitive cell, and didn't keep that symmetry.", "Another structure of this formula, one built by analogy with a form of KMoBr₆, in space group C2/c, lies 15 meV per atom below the crystal.", "The gap in r²SCAN+U+rVV10 may be too narrow, but a U on Mo or W can also open a gap in a crystal that is really a metal."]}}